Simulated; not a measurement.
{"formula": "C5H7N5O6", "space_group": "P-1", "property": "orbital make-up of the electronic states", "method": {"name": "r²SCAN+rVV10, with Löwdin's projections of the states", "program": "our DFT code", "known_error": "In our tests on 61 crystals, our DFT code and VASP agreed within 0.05 eV on a centre and 1 point on a share nine times in ten, but another choice of orbitals often changes a share by 10 to 60% of itself, and typically moves a centre by 0.1 eV, or by 0.3 for an early metal's d and 0.7 for a metal's p."}, "notes": ["Our DFT code projects the states on free atoms' orbitals, made orthogonal by Löwdin's method, and our own script averages over energy, so counts and shares are approximate.", "A shell's centre is the mean energy of the middle 80% of its filled states, over all its element's atoms, and its marks are the means around their 10% and 90% points. Its count includes its share of the bonds, so a formally empty shell has one too.", "Energies are from the valence-band top, and states are counted down to −12 eV. A shell may have gaps between its marks, so its centre is a mean and needn't be a level. Weight in a distant band can pull a mark far out, and the centre too.", "The shares of the highest filled and the lowest empty state are means over any states that are degenerate with them. Those within 0.3 eV can differ, since a flatter band nearby can outweigh that state.", "The rest of the states lies in shells that aren't named, such as most elements' outer s, or in no orbital, as between the atoms.", "The remaining notes are on the crystal's structure and ground state.", "In a crystal of molecules, the gap in r²SCAN+rVV10 was typically 35 to 45% narrower than by G₀W₀ in our tests."], "caution": "Some of these results are doubtful; see the notes after them.", "values": {"filled_shells": {"C 2p": {"electrons_per_atom": 2.1, "centre_eV": -6.15, "lower_mark_eV": -10.4, "upper_mark_eV": -1.3}, "H 1s": {"electrons_per_atom": 0.5, "centre_eV": -7.84, "lower_mark_eV": -11.3, "upper_mark_eV": -5.4}, "O 2p": {"electrons_per_atom": 4.6, "centre_eV": -3.26, "lower_mark_eV": -7.8, "upper_mark_eV": -0.8}, "N 2p": {"electrons_per_atom": 3.3, "centre_eV": -6.5, "lower_mark_eV": -11.0, "upper_mark_eV": -1.8}}, "shares_within_0.3_eV_of_the_valence_band_top_percent": {"O 2p": 51, "C 2p": 32, "N 2p": 16, "the rest": 1}, "shares_within_0.3_eV_of_the_conduction_band_bottom_percent": {"C 2p": 40, "N 2p": 28, "O 2p": 27, "the rest": 5}, "shares_of_the_highest_filled_state_percent": {"C 2p": 50, "O 2p": 25, "N 2p": 24, "the rest": 1}, "shares_of_the_lowest_empty_state_percent": {"C 2p": 40, "N 2p": 28, "O 2p": 27, "the rest": 5}}, "structure": {"cell": {"a": 4.855, "b": 7.303, "c": 11.969, "alpha": 81.89, "beta": 79.07, "gamma": 74.49}, "sites": [["C", "2i", 0.0063, 0.219, 0.1571], ["C", "2i", 0.0819, 0.994, 0.2962], ["C", "2i", 0.0904, 0.0531, 0.7682], ["C", "2i", 0.1181, 0.3312, 0.6457], ["C", "2i", 0.1676, 0.8779, 0.3956], ["H", "2i", 0.0092, 0.3476, 0.1013], ["H", "2i", 0.1047, 0.628, 0.4885], ["H", "2i", 0.2582, 0.8946, 0.9206], ["H", "2i", 0.2603, 0.2364, 0.2828], ["H", "2i", 0.3048, 0.2621, 0.7908], ["H", "2i", 0.4622, 0.5999, 0.6563], ["H", "2i", 0.4845, 0.7838, 0.5755], ["O", "2i", 0.2089, 0.4758, 0.6164], ["O", "2i", 0.209, 0.6044, 0.0541], ["O", "2i", 0.3221, 0.9099, 0.4571], ["O", "2i", 0.4503, 0.8218, 0.0348], ["O", "2i", 0.4378, 0.2985, 0.3602], ["O", "2i", 0.5037, 0.4036, 0.8261], ["N", "2i", 0.0557, 0.7187, 0.4167], ["N", "2i", 0.1355, 0.9113, 0.8552], ["N", "2i", 0.1387, 0.1644, 0.2471], ["N", "2i", 0.187, 0.2138, 0.7421], ["N", "2i", 0.3846, 0.6724, 0.087]], "relaxed_in": "r²SCAN+rVV10", "starting_structure": "a measured one from the Crystallography Open Database"}, "ground_state": {"method": "r²SCAN+rVV10", "program": "our DFT code", "energy_above_hull_meV_per_atom": 254, "magnetic_order": "none"}, "notes_on_the_results": {"notes": ["What a shell has below the lowest energy that is counted, as in the 2s bands of N, O and F, is left out, so its count can be short. That limit may run through a band here, so the marks and centres of C 2p, H 1s and N 2p may depend on it.", "The remaining notes are on the crystal's structure and ground state.", "Its volume ends 8% smaller than in the measured structure from which it began. The calculation leaves out thermal and zero-point expansion."]}, "run_times": {"this_property": ["Our DFT code, r²SCAN+rVV10 single point with density of states (46 atoms, 72 k-points, 480-point k-mesh for the density of states): 99 s on 16 vCPUs (AMD EPYC)."]}}